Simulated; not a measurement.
{"formula": "Ta8CN7", "space_group": "Fm-3m", "property": "electron–phonon coupling and superconductivity", "method": {"name": "An attempt at harmonic phonons and their coupling to the electrons by linear response in r²SCAN, without spin–orbit coupling", "program": "dft", "known_error": "In our tests, several metals that have been made had an imaginary phonon in PBEsol, and of the 48 that didn't, three had one in r²SCAN."}, "values": {"electron_phonon_coupling_lambda": null, "superconducting_temperature_K": null}, "structure": {"cell": {"a": 8.817}, "sites": [["Ta", "8c", 0.25, 0.25, 0.25], ["Ta", "24e", 0.2426, 0, 0], ["C", "4a", 0, 0, 0], ["N", "4b", 0.5, 0.5, 0.5], ["N", "24d", 0, 0.25, 0.25]], "relaxed_in": "r²SCAN", "starting_structure": "an ordered model of a disordered alloy, made by putting other elements into a structure from the Materials Project or the Crystallography Open Database and relaxing it with the learned potential PET-OMat"}, "ground_state": {"method": "r²SCAN", "program": "dft", "energy_above_hull_meV_per_atom": 325, "magnetic_order": "none"}, "notes_on_the_results": {"notes": ["No value is given. In r²SCAN it has an imaginary harmonic phonon, of 27.4i meV at Γ. The crystal may distort, or be held by its atoms' own motion, or the functional may be wrong. Over the three modes of that frequency, N has 75% of the atoms' mean square displacement and Ta 22%. Of the mean square motion between N and its nearest neighbours (Ta), 5% is along the bonds and the rest across them. The run stops at the first phonon past about 2.5i meV, so any that it hadn't reached may be more strongly imaginary. Spin–orbit coupling is left out, which may matter with Ta."]}, "run_times": {"this_property": ["r²SCAN single point, 2 runs (16 atoms): 5 s (4×4×4 k-mesh) and 10 s (8×8×8 k-mesh) on 4 vCPUs (AMD EPYC).", "r²SCAN relaxation (16 atoms, 6×6×6 k-mesh, 3 steps): 9 s on 4 vCPUs (AMD EPYC).", "r²SCAN DFPT electron–phonon coupling with its ground state, Boltzmann resistivity and Eliashberg equations, stopped early after an imaginary phonon (16 atoms, 6×6×6 k-mesh, 2×2×2 q-mesh): 7.9 min on 60 vCPUs (Intel Xeon).", "Together these used 7.9 vCPU-hours."]}}